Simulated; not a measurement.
{"formula": "La8PtAs3Te4", "space_group": "R-3m", "property": "orbital make-up of the electronic states", "method": {"name": "r²SCAN+rVV10, with Löwdin's projections of the states", "program": "our DFT code", "known_error": "In our tests on 61 crystals, our DFT code and VASP agreed within 0.05 eV on a centre and 1 point on a share nine times in ten, but another choice of orbitals often changes a share by 10 to 60% of itself, and typically moves a centre by 0.1 eV, or by 0.3 for an early metal's d and 0.7 for a metal's p."}, "notes": ["Our DFT code projects the states on free atoms' orbitals, made orthogonal by Löwdin's method, and our own script averages over energy, so counts and shares are approximate.", "A shell's centre is the mean energy of the middle 80% of its filled states, over all its element's atoms, and its marks are the means around their 10% and 90% points. Its count includes its share of the bonds, so a formally empty shell has one too.", "Energies are from the Fermi level, and states are counted down to −12 eV, or −17 for La 5d, As 4s, As 4p, Te 5s and Te 5p. A shell may have gaps between its marks, so its centre is a mean and needn't be a level. Weight in a distant band can pull a mark far out, and the centre too.", "Densities of states are of both spins, and are converged to about 5%, except beside narrow peaks and in dips. Those at the Fermi level are averaged over about 0.1 eV, so beside a steep edge they take in its tail.", "The rest of the states lies in shells that aren't named, such as most elements' outer s, or in no orbital, as between the atoms. Most metals' empty p shells aren't projected on, so their neighbours' counts and shares take in part of that weight.", "The d shell of La is wide enough to take in part of the neighbours' states, so its weight in the filled states and at the Fermi level can be too high.", "The f shell of La is empty in the free atom, so its count is mixed in from other states, and its weight in the filled states and at the Fermi level depends much on the projection.", "These states are calculated without spin–orbit coupling, which would split Pt 5d and Te 5p."], "caution": "The crystal's structure or ground state is in some doubt; see the notes after the results.", "values": {"filled_shells": {"La 5d": {"electrons_per_atom": 2.0, "centre_eV": null, "lower_mark_eV": null, "upper_mark_eV": -0.3}, "La 4f": {"electrons_per_atom": 0.2, "centre_eV": -2.34, "lower_mark_eV": -4.7, "upper_mark_eV": -0.3}, "Pt 5d": {"electrons_per_atom": 8.9, "centre_eV": -3.61, "lower_mark_eV": -3.9, "upper_mark_eV": -3.0}, "As 4s": {"electrons_per_atom": 1.5, "centre_eV": -10.5, "lower_mark_eV": -10.6, "upper_mark_eV": -10.4}, "As 4p": {"electrons_per_atom": 3.8, "centre_eV": -2.51, "lower_mark_eV": -3.5, "upper_mark_eV": -2.1}, "Te 5s": {"electrons_per_atom": 1.6, "centre_eV": -11.83, "lower_mark_eV": -12.0, "upper_mark_eV": -11.6}, "Te 5p": {"electrons_per_atom": 4.4, "centre_eV": -3.53, "lower_mark_eV": -4.4, "upper_mark_eV": -2.4}}, "states_at_the_fermi_level_per_eV_per_atom": 0.39, "mean_states_per_eV_per_atom_in_ranges_from_the_fermi_level": {"−1.5 to 0 eV": 0.21, "−0.3 to 0 eV": 0.46, "0 to 0.3 eV": 0.54, "0 to 1.5 eV": 0.81}, "shares_at_the_fermi_level_percent": {"La 5d": 76, "La 4f": 8, "Te 5p": 3, "As 4p": 3, "Pt 5d": 1, "the rest": 8}, "states_at_the_fermi_level_per_eV_per_atom_of_its_element": {"La 5d": 0.6, "La 4f": 0.064, "Pt 5d": 0.075, "As 4s": 0.002, "As 4p": 0.058, "Te 5s": 0.003, "Te 5p": 0.05}}, "structure": {"cell": {"a": 8.865, "c": 22.213}, "sites": [["La", "6c", 0, 0, 0.2583], ["La", "18h", 0.1633, 0.8367, 0.0737], ["Pt", "3a", 0, 0, 0], ["As", "9e", 0.5, 0, 0], ["Te", "3b", 0, 0, 0.5], ["Te", "9d", 0.5, 0, 0.5]], "relaxed_in": "r²SCAN+rVV10", "starting_structure": "a calculated one from the Alexandria database"}, "ground_state": {"method": "r²SCAN+rVV10", "program": "our DFT code", "energy_above_hull_meV_per_atom": 28, "magnetic_order": "ferromagnetic"}, "notes_on_the_results": {"notes": ["Part of La 5d lies far down, among the s bands, which pull its lower mark down to −7.6 eV, and can pull its centre too, which comes out at −2.76 eV, so neither is given as a value.", "Within 1.5 eV of the Fermi level the density of states, per eV and atom and averaged over about 0.1 eV, is highest (2.04) at the upper end of that range. Unaveraged, it is under 0.002, as in a gap or a very light band, from about −1.68 to −0.68 eV.", "The remaining notes are on the crystal's structure and ground state.", "DFT often gives a metal weak moments that the real one lacks, so this one's may not be real."]}, "run_times": {"this_property": ["Our DFT code, r²SCAN+rVV10 single point with density of states (16 atoms, 5×5×5 k-mesh, 9×9×9 k-mesh for the density of states, spin-polarised): 86 s on 16 vCPUs (AMD EPYC)."]}}